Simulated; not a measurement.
{"material": "amorphous SiO₂/largely crystalline HfO₂ with an oxide layer of 75% B and 25% Zr", "family": "dipole layers between amorphous silica and largely crystalline hafnia", "design": {"dopant": "B", "codopant": "Zr", "share": 25}, "added_cations_1e14_per_cm2": {"B": 5.44, "Zr": 1.81}, "method": "Learned potentials made this structure. NEP89 quenched the two films, and PET-MAD relaxed them, and then, with every mass set to 25 u, melted the middle of the stack at 5000 K, held it at 3200 K for 4.5 ps, cooled it to 1400 K in 9 ps and then to 100 K, and relaxed it. r²SCAN at 500 eV (PAW, Γ point, dipole correction) then relaxed it for up to 12 steps, towards 0.12 eV/Å. Atoms tagged 0 stayed where the potentials put them, and those tagged 2 moved as one body. The undoped stacks' and crystalline oxides' values were calculated beforehand in the DFT code, with the same PAW files. A threshold shift is the vacuum step of a blank, which is the same stack with a layer of HfO₂, less this stack's.", "check_against_measurements": "This method missed its check: for six elements, differences between mean shifts were 0.32 V off, where 0.25 was allowed and predicting no change gives 0.44. That supports a large change's direction, and not its size. The other quantities are unchecked. No measured shift was compared for B. No measured shift was compared for Zr.", "limits": "There is no silicon channel, gate metal or fixed charge, and the layer was put at the interface by hand. The potentials have no explicit long-range electrostatics. PET-MAD's energies favour large dipoles more than r²SCAN's do, so it probably exaggerates differences between layers. The slab's free faces can set its gap. The melt's height is fixed by an assumed volume for each oxide, which the added thickness mostly repeats.", "note": "This is one small glass. Its step scatters from glass to glass by 0.6 to 1.2 V, depending on the layer, so only the mean of many is a prediction. A state's shares are as the DFT code divides it among the atoms, and another division would give other shares.", "zero_of_the_shifts": "The blank only adds HfO₂ to HfO₂, which should shift nothing, yet its vacuum step lies 0.26 ± 0.05 V from that of the stack with no layer, for an unknown cause. So the zero of these shifts is unsure by about that much, and those from the blank were mostly more negative than the measured ones. This layer's mean shift is negative from the blank and positive from the stack with no layer, so the calculation doesn't show which way it moves a threshold.", "threshold_shift_of_all_cells_V": {"mean": -0.006, "standard_error": 0.083, "cells": 126, "mean_from_the_stack_with_no_layer": 0.252}, "r2SCAN": {"vacuum_step_hafnia_less_silica_eV": 0.079, "slab_gap_eV": 3.947, "highest_filled_state_shares": {"Si": 0.0, "O": 0.96, "Hf": 0.04, "Zr": 0.0, "B": 0.0}, "lowest_empty_state_shares": {"Si": 0.29, "O": 0.68, "Hf": 0.02, "Zr": 0.0, "B": 0.01}, "threshold_shift_V": -1.483, "largest_force_left_eV_per_angstrom": 0.075, "dopants": {"B": {"effective_coordination_number": 3.08, "oxygen_bond_angstrom": 1.39, "share_of_its_oxygens_on_Si": 0.29, "share_of_its_oxygens_on_Hf": 0.71}, "Zr": {"effective_coordination_number": 5.36, "oxygen_bond_angstrom": 2.095, "share_of_its_oxygens_on_Si": 0.18, "share_of_its_oxygens_on_Hf": 0.91}}, "Si_O_Si_bridges": 41, "oxygens_on_one_Si": 13, "O_O_bonds": 0}, "structure_from_the_learned_potentials": {"cell_angstrom": [10.5, 10.5, 28.0], "elements": "Si O Si O O Si Si O Si O O O O Si O Si O O O O Si O Si O O Si Si Si O O O O Si O O Si O O O Si O O O Si O Si O O O O O O O Si Si O O O O O O O Si Si Si O Si O O Si O O O Hf O O O Hf Hf O Hf O O O O O O O O O O Hf O O O Hf O O O Hf O O O O O Hf O O O Hf O Hf O Hf Hf O Hf O O O O O Hf Hf O Hf Hf O O O Hf O Hf Hf O O Hf O O O Hf O Hf Hf O O Zr O O B O B O O O B O B O O B O B O Zr", "tags": "000011000110111111111010000111101010110101001101010011001110000000001100122111212212122122211111112122112221221221221211122211112212211221222111111111111111111111111", "positions_angstrom": [[4.75, 7.036, 8.386], [2.42, 5.132, 5.64], [0.911, 1.338, 5.905], [9.968, 1.146, 5.136], [4.923, 0.54, 15.774], [7.277, 5.596, 9.048], [4.015, 5.354, 6.018], [6.361, 6.863, 8.596], [9.177, 10.267, 5.569], [10.087, 7.61, 9.343], [3.281, 9.904, 11.205], [8.077, 5.046, 7.738], [0.258, 5.121, 10.003], [3.643, 1.012, 10.458], [6.338, 4.549, 9.888], [9.837, 8.897, 12.125], [2.854, 4.616, 10.082], [9.173, 2.007, 14.202], [4.455, 1.012, 9.111], [1.838, 9.029, 9.188], [1.632, 4.912, 9.064], [4.184, 5.686, 7.626], [1.754, 10.005, 10.444], [8.884, 2.545, 7.851], [4.571, 6.675, 5.23], [6.017, 2.934, 5.993], [1.333, 4.062, 6.234], [3.848, 0.054, 12.747], [10.166, 9.227, 13.651], [3.759, 3.269, 15.146], [2.051, 1.095, 10.107], [9.097, 10.41, 7.209], [7.796, 1.622, 13.494], [2.568, 8.235, 5.249], [4.288, 1.448, 11.87], [8.727, 3.839, 6.877], [9.937, 7.268, 11.825], [6.974, 0.818, 9.563], [7.56, 3.459, 5.788], [9.814, 6.43, 10.431], [10.188, 4.301, 6.24], [2.751, 0.398, 13.84], [1.618, 2.688, 5.399], [0.97, 7.788, 8.602], [1.82, 6.433, 8.539], [8.226, 0.538, 10.618], [4.386, 8.223, 7.326], [4.982, 9.561, 13.175], [6.209, 0.022, 7.244], [9.558, 0.82, 9.672], [0.701, 8.116, 7.067], [10.209, 9.089, 5.048], [7.966, 1.538, 11.864], [3.619, 5.818, 10.886], [6.171, 10.5, 5.614], [0.667, 1.459, 7.504], [8.291, 6.023, 10.219], [4.868, 5.155, 11.66], [4.096, 7.023, 9.884], [5.818, 1.536, 5.153], [7.659, 10.104, 5.039], [1.819, 3.884, 7.755], [4.148, 8.184, 5.703], [5.887, 1.155, 8.354], [1.2, 8.951, 5.763], [4.926, 4.071, 5.6], [9.696, 1.158, 8.095], [5.078, 9.391, 5.113], [6.989, 4.43, 12.221], [7.48, 6.348, 14.871], [1.77, 10.483, 5.774], [5.759, 2.565, 7.563], [1.992, 7.627, 19.293], [4.24, 2.462, 22.537], [0.24, 9.466, 20.949], [9.364, 4.308, 19.141], [7.786, 1.938, 16.976], [2.912, 9.436, 18.672], [6.906, 7.712, 21.434], [9.942, 9.919, 16.47], [4.243, 5.961, 22.536], [3.097, 0.713, 22.959], [1.084, 1.086, 15.422], [5.539, 7.71, 22.906], [3.628, 6.2, 14.203], [0.242, 5.964, 20.948], [5.491, 9.464, 20.95], [7.451, 7.282, 19.224], [0.287, 4.212, 22.903], [8.016, 2.462, 21.145], [8.019, 5.962, 21.143], [0.601, 3.767, 17.991], [4.376, 7.778, 18.506], [6.728, 2.819, 13.901], [1.859, 4.427, 19.375], [3.306, 5.984, 18.836], [5.321, 5.325, 17.599], [2.115, 0.686, 19.404], [8.347, 4.212, 22.956], [9.394, 6.396, 19.146], [5.488, 2.463, 20.95], [3.098, 7.713, 22.958], [7.436, 6.514, 16.467], [2.407, 9.81, 16.815], [0.237, 2.461, 20.946], [9.492, 2.461, 22.533], [3.096, 4.213, 22.961], [4.736, 7.699, 15.615], [5.538, 4.211, 22.906], [9.495, 9.461, 22.537], [7.136, 0.91, 19.29], [9.491, 5.961, 22.534], [0.29, 0.713, 22.906], [4.31, 4.971, 15.8], [1.655, 4.212, 21.433], [2.768, 9.463, 21.146], [6.094, 9.351, 14.824], [5.491, 5.962, 20.949], [4.302, 4.194, 19.349], [0.003, 5.736, 17.566], [7.118, 7.746, 14.179], [8.349, 0.714, 22.961], [4.242, 9.462, 22.535], [6.905, 0.712, 21.435], [9.677, 8.137, 18.145], [1.113, 9.524, 15.074], [6.227, 7.469, 17.727], [4.45, 0.405, 18.583], [2.766, 2.463, 21.148], [2.769, 5.961, 21.146], [3.564, 2.21, 19.082], [5.538, 0.714, 22.908], [1.655, 0.712, 21.431], [0.092, 5.706, 15.51], [1.328, 5.693, 13.952], [8.017, 9.463, 21.152], [1.657, 7.712, 21.432], [2.423, 2.518, 17.472], [8.348, 7.709, 22.96], [0.289, 7.714, 22.904], [6.904, 4.212, 21.432], [2.769, 5.524, 16.932], [6.129, 0.795, 17.478], [8.28, 2.548, 18.902], [0.602, 9.655, 11.415], [6.348, 5.102, 14.488], [9.754, 1.604, 16.05], [6.776, 4.01, 19.183], [6.582, 9.324, 16.932], [6.684, 4.107, 13.528], [8.541, 9.58, 11.338], [2.444, 6.087, 13.367], [10.09, 2.031, 18.097], [5.23, 2.762, 17.792], [7.297, 0.255, 14.178], [3.657, 7.525, 14.817], [2.61, 6.367, 12.034], [5.5, 4.045, 18.522], [0.227, 7.805, 15.994], [0.085, 3.685, 16.009], [6.088, 4.706, 11.24], [2.61, 8.27, 14.484], [10.042, 8.608, 16.952], [8.925, 5.747, 14.505], [3.092, 1.472, 15.774]]}, "structure_after_r2SCAN": {"cell_angstrom": [10.5, 10.5, 28.0], "elements": "Si O Si O O Si Si O Si O O O O Si O Si O O O O Si O Si O O Si Si Si O O O O Si O O Si O O O Si O O O Si O Si O O O O O O O Si Si O O O O O O O Si Si Si O Si O O Si O O O Hf O O O Hf Hf O Hf O O O O O O O O O O Hf O O O Hf O O O Hf O O O O O Hf O O O Hf O Hf O Hf Hf O Hf O O O O O Hf Hf O Hf Hf O O O Hf O Hf Hf O O Hf O O O Hf O Hf Hf O O Zr O O B O B O O O B O B O O B O B O Zr", "tags": "000011000110111111111010000111101010110101001101010011001110000000001100122111212212122122211111112122112221221221221211122211112212211221222111111111111111111111111", "positions_angstrom": [[4.75, 7.036, 8.386], [2.42, 5.132, 5.64], [0.911, 1.338, 5.905], [9.968, 1.146, 5.136], [4.933, 0.439, 15.449], [7.27, 5.587, 9.04], [4.015, 5.354, 6.018], [6.361, 6.863, 8.596], [9.177, 10.267, 5.569], [10.081, 7.573, 9.318], [3.282, 9.862, 11.084], [8.077, 5.046, 7.738], [0.245, 5.089, 9.963], [3.614, 0.995, 10.427], [6.357, 4.496, 9.834], [9.804, 8.845, 12.048], [2.859, 4.617, 10.073], [9.154, 2.068, 14.055], [4.447, 1.028, 9.094], [1.822, 9.059, 9.12], [1.637, 4.911, 9.063], [4.184, 5.686, 7.626], [1.729, 10.002, 10.397], [8.884, 2.545, 7.851], [4.571, 6.675, 5.23], [6.017, 2.934, 5.993], [1.333, 4.062, 6.234], [3.879, -0.065, 12.642], [10.104, 9.199, 13.56], [3.612, 3.033, 14.817], [2.022, 1.098, 10.089], [9.097, 10.41, 7.209], [7.793, 1.56, 13.412], [2.568, 8.235, 5.249], [4.252, 1.392, 11.847], [8.727, 3.839, 6.877], [9.948, 7.218, 11.793], [6.977, 0.791, 9.523], [7.56, 3.459, 5.788], [9.805, 6.39, 10.406], [10.188, 4.301, 6.24], [2.732, 0.109, 13.712], [1.618, 2.688, 5.399], [0.97, 7.788, 8.602], [1.826, 6.436, 8.545], [8.22, 0.482, 10.567], [4.386, 8.223, 7.326], [5.078, 9.471, 12.922], [6.209, 0.022, 7.244], [9.566, 0.799, 9.657], [0.701, 8.116, 7.067], [10.209, 9.089, 5.048], [7.953, 1.477, 11.79], [3.649, 5.802, 10.885], [6.171, 10.5, 5.614], [0.667, 1.459, 7.504], [8.276, 6.015, 10.211], [4.9, 5.096, 11.604], [4.102, 7.016, 9.878], [5.818, 1.536, 5.153], [7.659, 10.104, 5.039], [1.819, 3.884, 7.755], [4.148, 8.184, 5.703], [5.887, 1.155, 8.354], [1.2, 8.951, 5.763], [4.926, 4.071, 5.6], [9.696, 1.158, 8.095], [5.078, 9.391, 5.113], [6.998, 4.306, 12.16], [7.47, 6.213, 14.719], [1.77, 10.483, 5.774], [5.759, 2.565, 7.563], [1.952, 7.607, 19.024], [4.148, 2.431, 22.265], [0.148, 9.434, 20.677], [9.279, 4.244, 18.899], [7.744, 1.911, 16.72], [2.902, 9.392, 18.486], [6.814, 7.68, 21.162], [9.948, 9.832, 16.297], [4.151, 5.929, 22.264], [3.005, 0.681, 22.687], [1.064, 0.966, 15.18], [5.447, 7.679, 22.635], [3.718, 6.019, 14.215], [0.15, 5.933, 20.677], [5.399, 9.433, 20.678], [7.351, 7.279, 18.989], [0.195, 4.18, 22.632], [7.924, 2.43, 20.874], [7.927, 5.931, 20.872], [0.545, 3.698, 17.785], [4.344, 7.826, 18.314], [6.629, 2.665, 13.79], [1.843, 4.34, 19.128], [3.304, 5.966, 18.63], [5.282, 5.454, 17.499], [2.102, 0.67, 19.154], [8.255, 4.181, 22.685], [9.28, 6.319, 18.898], [5.396, 2.432, 20.678], [3.007, 7.682, 22.686], [7.467, 6.45, 16.308], [2.389, 9.72, 16.614], [0.145, 2.43, 20.674], [9.4, 2.43, 22.261], [3.004, 4.181, 22.69], [4.783, 7.745, 15.482], [5.446, 4.18, 22.634], [9.403, 9.43, 22.265], [7.002, 0.89, 19.002], [9.399, 5.93, 22.262], [0.198, 0.682, 22.634], [4.312, 4.545, 15.762], [1.563, 4.181, 21.161], [2.677, 9.432, 20.875], [6.14, 9.235, 14.598], [5.399, 5.93, 20.677], [4.278, 4.157, 19.125], [-0.015, 5.658, 17.37], [7.096, 7.578, 13.962], [8.257, 0.683, 22.689], [4.15, 9.431, 22.264], [6.813, 0.681, 21.163], [9.608, 8.052, 17.935], [1.141, 9.38, 14.906], [6.161, 7.452, 17.476], [4.374, 0.538, 18.15], [2.674, 2.432, 20.876], [2.677, 5.93, 20.875], [3.475, 2.238, 18.832], [5.447, 0.682, 22.636], [1.563, 0.68, 21.16], [0.065, 5.592, 15.321], [1.393, 5.545, 13.865], [7.925, 9.431, 20.881], [1.565, 7.681, 21.16], [2.342, 2.475, 17.222], [8.256, 7.678, 22.688], [0.197, 7.682, 22.633], [6.812, 4.181, 21.16], [2.789, 5.334, 16.771], [6.129, 0.737, 17.132], [8.215, 2.494, 18.658], [0.585, 9.594, 11.344], [6.338, 4.939, 14.427], [9.757, 1.492, 15.856], [6.709, 3.942, 18.9], [6.628, 9.315, 16.68], [6.653, 3.967, 13.455], [8.516, 9.503, 11.233], [2.531, 6.013, 13.377], [10.028, 1.95, 17.877], [5.11, 3.039, 17.239], [7.409, 0.156, 14.088], [3.709, 7.362, 14.758], [2.699, 6.375, 12.05], [5.452, 4.121, 18.257], [0.17, 7.699, 15.79], [0.075, 3.588, 15.817], [6.11, 4.628, 11.192], [2.6, 8.02, 14.388], [10.003, 8.516, 16.749], [8.898, 5.598, 14.31], [3.044, 1.298, 15.629]]}, "run_times": ["melt and quench of 2 cells with the learned potential PET-MAD, 64 runs (165 atoms): 2,003 to 8,393 s each on 4 vCPUs (AMD EPYC, Intel Xeon).", "r²SCAN relaxation, 128 runs (165 atoms): 113 to 844 s each on 16 vCPUs (AMD EPYC, Intel Xeon).", "HSE06 single point, 4 runs (165 atoms): 447 to 680 s each on 16 vCPUs (AMD EPYC, Intel Xeon)."]}